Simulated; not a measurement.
{"formula": "K4VS4", "space_group": "P4_2/nmc", "property": "relaxed structure and formation energy", "method": {"name": "r²SCAN+rVV10", "program": "dft"}, "notes": ["A learned potential took the relaxation's first steps, and DFT finished it. No distortion of lower symmetry was looked for, except any that an order of spins or orbitals brings, so the crystal may be unstable against one.", "The hull is built from a list of measured and predicted phases of these elements, in the same method. Most of those were relaxed by a learned potential and then loosely by DFT, which in a few left the potential's cell as it was.", "In our tests the cohesive energies of 22 transition metals missed by 0.4 eV per atom on average, and a compound carries its elements' errors in proportion.", "The formation energy is relative to bcc K, bcc V and orthorhombic S₈.", "Our list of phases has no other structure of this formula, so none was compared.", "Without a U, the gap in r²SCAN+rVV10 of a compound with moments on an open d shell can be several times too narrow.", "r²SCAN+rVV10 can choose the wrong magnetic order, or give one to a crystal that really has none."], "caution": "Some of these results are doubtful; see the notes after them.", "structure": {"origin_choice": 2, "cell": {"a": 8.761, "c": 6.693}, "sites": [["K", "8g", 0.25, 0.0268, 0.598], ["V", "2a", 0.75, 0.25, 0.75], ["S", "8g", 0.25, 0.5374, 0.0687]], "relaxed_in": "r²SCAN+rVV10", "before_relaxation": {"source": "a guess, made by putting other elements into another crystal's structure, and relaxing or resizing it with learned potentials", "space_group": "P4_2/nmc", "origin_choice": 2, "cell": {"a": 8.885, "c": 6.827}, "sites": [["K", "8g", 0.25, 0.0266, 0.5989], ["V", "2a", 0.75, 0.25, 0.75], ["S", "8g", 0.25, 0.5413, 0.0688]]}}, "values": {"formation_energy_eV_per_atom": -1.364, "energy_above_hull_meV_per_atom": 0, "cohesive_energy_eV_per_atom": 3.69, "band_gap_eV": 0.4, "gap_is_direct": false, "least_direct_gap_eV": 0.41, "density_g_per_cm3": 2.17, "volume_Å3_per_atom": 28.54, "magnetic_order": "ferromagnetic", "kind_of_order_is_decided_in_this_method": false, "net_moment_μB_per_formula_unit": 1.0, "dimensions_of_bonding": 3, "is_polar": false, "nearest_neighbours_Å": {"V–S": 2.22, "K–S": 3.19}, "neighbours": {"K": "6 S at 3.19 to 3.59 Å and 1 V at 3.36 Å [KS₆ octahedron, uneven bonds, angles 63 to 104°]", "V": "4 S at 2.22 Å [VS₄ tetrahedron, angles 107 to 114°]", "S": "1 V at 2.22 Å and 6 K at 3.19 to 3.59 Å"}, "shortest_distances_of_other_pairs_Å": {"K–K": 3.91}, "lowest_mixture_of_other_formulas": [{"formula": "K3VS4", "space_group": "Pnma", "share_of_atoms": 0.444, "formation_energy_eV_per_atom": -1.392, "structure_is_from": "the Materials Project"}, {"formula": "K3VS3", "space_group": "C2/m", "share_of_atoms": 0.389, "formation_energy_eV_per_atom": -1.365, "structure_is_from": "our own calculations"}, {"formula": "K2S", "space_group": "Fm-3m", "share_of_atoms": 0.167, "formation_energy_eV_per_atom": -1.27, "structure_is_from": "the Materials Project"}], "energy_above_that_mixture_meV_per_atom": -3}, "notes_on_the_results": {"notes": ["The lowest orders that were compared lie within 1 meV per magnetic atom of each other, so in this method the crystal would order only below about 10 K, if at all, unless other pairs of spins couple more strongly.", "The relaxed crystal is itself among the listed phases, one built by analogy with a form of K₄CrS₄.", "The magnetic order is undecided, since the lowest states are too close to rank with confidence.", "The band gap is indirect, from A to Γ. Both edges of the gap belong to the majority spin. The least direct gap within one spin lies at Γ."], "on_the_method": {"known_error": "On compounds with a large volume per atom in our tests, it missed measured formation enthalpies by 0.06 eV per atom and volumes by 1.7% on average. Its competing phases and elements may have used any of our builds. Put on one zero, their energies agreed within 0.13 meV per atom in nine of ten, but about one magnetic run in fifty ended in another state."}}, "run_times": {"relaxation_and_ground_state": ["The learned potential PET-OMat, first guess at the structure, which DFT may not use (18 atoms): 13 s on 4 vCPUs (AMD EPYC).", "r²SCAN+rVV10 single point, 2 runs (18 atoms): 15 s (54 k-points, light settings) and 18 s (16 k-points, spin-polarised) on 4 vCPUs (Intel Xeon).", "r²SCAN+rVV10 single point, 10 runs (spin-polarised): from 4 s (18 atoms, 54 k-points, light settings) to 49 s (36 atoms, 48 k-points) on 16 vCPUs, summing to 2.8 min.", "r²SCAN+rVV10 relaxation (18 atoms, 54 k-points, spin-polarised, 5 steps): 17 s on 16 vCPUs (AMD EPYC).", "r²SCAN+rVV10 single point with band energies, 2 runs (18 atoms, 96 k-points, spin-polarised): 7 s (bands at 6 k-points) and 29 s (bands at 55 k-points) on 16 vCPUs.", "Together these used 62 vCPU-minutes."]}}